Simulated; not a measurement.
{"formula": "Ir3Si5", "space_group": "P2_1/c", "property": "point defect", "of": {"defect": "Ge on Si's site", "site": ["Si", "4e", 0.4473, 0.2197, 0.3066]}, "method": {"name": "HSE06 supercell at one k-point, with the atoms held where r²SCAN left them after a search in PBEsol, and corrected for its size", "program": "VASP 6.6.1, with our DFT code for the band gap and the permittivities, and pydefect 0.10.1 for the correction", "known_error": "This sort of defect wasn't checked systematically, but donors' levels deeper than 0.1 eV were 0.3 eV from measured ones on average, and anion vacancies' 0.5 eV."}, "notes": ["An electron that might trap itself beside it wasn't sought. Only the nearest neighbours are listed, so longer bonds may be left out.", "The remaining notes are on the crystal's structure and ground state.", "In an intermetallic compound, boride, carbide or silicide of a transition metal, the gap in r²SCAN can be too wide as well as too narrow."], "caution": "Some of these results are doubtful; see the notes after them.", "values": {"host_band_gap_eV": 1.5, "stable_charges": null, "transition_levels": null}, "structure": {"cell": {"a": 6.427, "b": 14.223, "c": 11.563, "beta": 116.51}, "sites": [["Ir", "4e", 0.0491, 0.2475, 0.2557], ["Ir", "4e", 0.0801, 0.5432, 0.2725], ["Ir", "4e", 0.2332, 0.6642, 0.9941], ["Ir", "4e", 0.236, 0.6662, 0.6329], ["Ir", "4e", 0.4283, 0.0983, 0.1111], ["Ir", "4e", 0.4324, 0.0933, 0.6033], ["Si", "4e", 0.0482, 0.1495, 0.0912], ["Si", "4e", 0.0732, 0.1573, 0.4316], ["Si", "4e", 0.1339, 0.1094, 0.6716], ["Si", "4e", 0.1387, 0.1133, 0.8912], ["Si", "4e", 0.2569, 0.5105, 0.924], ["Si", "4e", 0.2587, 0.5123, 0.7052], ["Si", "4e", 0.328, 0.5566, 0.165], ["Si", "4e", 0.3507, 0.5627, 0.5086], ["Si", "4e", 0.3827, 0.7482, 0.8562], ["Si", "4e", 0.4473, 0.2197, 0.3066]], "relaxed_in": "r²SCAN", "starting_structure": "a calculated one from the Materials Project"}, "ground_state": {"method": "r²SCAN", "program": "our DFT code", "energy_above_hull_meV_per_atom": 0, "magnetic_order": "none"}, "notes_on_the_results": {"notes": ["Charges from +2 to −2 were calculated, in a supercell of 128 atoms whose images lie 11.6 Å apart. There, at one mean-value k-point, away from Γ, VASP relaxed 16 defect structures with PBEsol, and then, with r²SCAN, the best at each charge that the defect held. A relaxation stops, often at its first step in the second functional, once it is predicted to gain under 4 meV more in the first or 8 meV in the second, and that gain is counted. One that runs out of steps may have up to 50 meV left. The size correction (after Kumagai and Oba) uses a static permittivity of 29 to 33 by axis. Of three sites it is on the one that is lowest at a charge of 0, by 0.29 and 0.52 eV in PBEsol. Its other charges were started only there, and on another site its levels may differ. Of the ten sites that Si has, only three were calculated.", "VASP then ran HSE06 on two of the defect's structures and on the perfect cell, with the atoms held. Those are the states that were stable in r²SCAN or might become so, and the hybrid hasn't tested any other charge. The valence-band top is the perfect cell's highest level, moved by r²SCAN's step from its k-point to the true top, and the gap of 1.5 eV is HSE06's by our DFT code. These values leave out spin–orbit coupling, which narrows the ground state's gap by 0.06 eV.", "A charge of −2 isn't counted, since its last carriers are probably the band's own, which only so small a cell holds near the defect.", "As the Fermi level rises through the gap, the defect's charge seems to go from 0 to −2. (0/−2) isn't settled: at a charge of −1, its hole might trap itself in so polar a crystal, and no distortion that would trap it was calculated. Whatever that state's energy, the charges 0 and −2 cross 1.46 eV above the valence-band top and 0.04 eV below the conduction-band bottom. The charge of 0 may not be stable at all, since the state at a charge of −1 may lie lower. No positive state was found to be stable in the gap.", "Counting from the valence-band top, the study from r²SCAN's energies, in the same gap, has no level in the gap.", "At a charge of 0, it has 4 Ir at 2.42 to 2.86 Å and 3 Si at 2.66 to 2.86 Å, where Si had 4 Ir at 2.39 to 2.80 Å and 3 Si at 2.60 to 2.84 Å. At a charge of −2, it has 4 Ir at 2.44 to 2.88 Å and 3 Si at 2.64 to 2.85 Å, where Si had 4 Ir at 2.39 to 2.80 Å and 3 Si at 2.60 to 2.84 Å.", "At a charge of −2 a carrier has a wide orbital, which in so small a cell gains up to 0.07 eV too much by exchange with itself, so it may be bound that much less."]}, "run_times": {"this_property": ["Our DFT code, r²SCAN single point (64 atoms, 12 k-points): 14 s on 16 vCPUs (AMD EPYC).", "Our DFT code, HSE06 single point with band energies (64 atoms, 6 k-points, bands at 3 k-points): 5.0 min on 32 vCPUs (AMD EPYC).", "Our DFT code, r²SCAN single point with band energies (64 atoms, 24 k-points, bands at 4 k-points): 25 s on 16 vCPUs (AMD EPYC).", "Our DFT code, r²SCAN DFPT Γ-point phonons, permittivity and Born charges with their ground state (64 atoms, 36 k-points, further k-points of its own for the field's response): 37 min on 16 vCPUs (AMD EPYC).", "pydefect, finite-size charge corrections, 15 runs: 2 to 3 s each on 4 vCPUs, summing to 34 s.", "Its runs, timed or not, include those on the perfect crystal, and the semilocal search for the defect's structures."]}}